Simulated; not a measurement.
{"formula": "MgSc2Ta3N6", "space_group": "C2/m", "property": "Bader charges", "method": {"name": "r²SCAN, with Bader's analysis of the density", "program": "our DFT code", "known_error": "In our tests on over 100 crystals, our DFT code's and VASP's mean charges of an element differed by 0.01 e in the median, and by about 0.3 e at most, in perchlorates, where our DFT code's match a calculation with all the electrons."}, "notes": ["A Bader charge is not an oxidation state: in a salt it's usually smaller, and in an alloy it also counts how the atoms share the space.", "Our own script averages the atoms' charges, and gives any maximum of the density on a bond between two like atoms of a non-metal or metalloid to those atoms.", "Electrons between the atoms, as in an electride, count as an atom's unless the density has a maximum there.", "The values leave out spin–orbit coupling."], "values": {"mean_charges_e": {"Mg": 1.73, "Sc": 1.8, "Ta": 2.08, "N": -1.93}, "mean_basin_volumes_Å3": {"Mg": 4.5, "Sc": 8.5, "Ta": 10.9, "N": 12.3}}, "structure": {"cell": {"a": 5.336, "b": 9.288, "c": 5.468, "beta": 108.85}, "sites": [["Mg", "2a", 0, 0, 0], ["Sc", "4g", 0, 0.3342, 0], ["Ta", "2d", 0, 0.5, 0.5], ["Ta", "4h", 0, 0.154, 0.5], ["N", "4i", 0.2471, 0, 0.7578], ["N", "8j", 0.2494, 0.3341, 0.7397]], "relaxed_in": "r²SCAN", "starting_structure": "a calculated one from the Alexandria database"}, "ground_state": {"method": "r²SCAN", "program": "our DFT code", "energy_above_hull_meV_per_atom": 112, "magnetic_order": "none"}, "run_times": {"this_property": ["Our DFT code, r²SCAN single point with Bader charges (12 atoms, 9×9×9 k-mesh): 18 s on 16 vCPUs (Intel Xeon)."]}}